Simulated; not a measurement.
{"formula": "FrMnCmSe3", "space_group": "Cmcm", "property": "relaxed structure and formation energy", "method": {"name": "r²SCAN+rVV10", "program": "dft", "known_error": "On compounds of Pa to Cm in our tests, with or without rVV10, it missed over 50 measured formation enthalpies by 0.07 to 0.08 eV per atom and 147 volumes by 2.2% on average."}, "notes": ["DFT took every step of the relaxation. No distortion of lower symmetry was looked for, except any that an order of spins or orbitals brings, so the crystal may be unstable against one.", "The values with spin–orbit coupling rest on a further run, with no atom moved and the spins started along c. All the others leave it out. With Pa to Cm we haven't tested the coupling's effect on the formation energy against measurement, and it can differ much between functionals and between programs.", "The hull is built from a list of measured and predicted phases of these elements, in the same method. Most of those were relaxed by a learned potential and then loosely by DFT, which in a few left the potential's cell as it was.", "The density takes Cm's mass number as 247.", "A label such as Se1 counts that element's sites, in the structure's order.", "Our list of phases has no other structure of this formula, so none was compared.", "Nearly all the compounds of Cm and Fr from which the hull is built are copies of like elements' compounds, so a missing competing phase is likelier than usual.", "Francium and curium have no stable isotopes, so this crystal is radioactive.", "Its gap is called direct or indirect in the zone of the magnetic cell, which is twice as large as the crystal's primitive cell and folds its bands.", "Without a U, the gap in r²SCAN+rVV10 of a compound with moments on an open d shell can be several times too narrow.", "r²SCAN+rVV10 can choose the wrong magnetic order, or give one to a crystal that really has none."], "caution": "Some of these results are doubtful; see the notes after them.", "structure": {"cell": {"a": 4.242, "b": 16.045, "c": 11.216}, "sites": [["Fr", "4c", 0, 0.2613, 0.25], ["Mn", "4c", 0, 0.5409, 0.25], ["Cm", "4a", 0, 0, 0], ["Se", "4c", 0, 0.9496, 0.25], ["Se", "8f", 0, 0.3812, 0.5581]], "relaxed_in": "r²SCAN+rVV10", "before_relaxation": {"source": "a guess, made by putting other elements into another crystal's structure, with its cell estimated from like compounds, by learned potentials and a fit to DFT's volumes", "space_group": "Cmcm", "cell": {"a": 4.314, "b": 16.134, "c": 11.348}, "sites": [["Fr", "4c", 0, 0.2595, 0.25], ["Mn", "4c", 0, 0.5388, 0.25], ["Cm", "4a", 0, 0, 0], ["Se", "4c", 0, 0.9471, 0.25], ["Se", "8f", 0, 0.3833, 0.5579]]}}, "values": {"formation_energy_eV_per_atom": -1.604, "energy_above_hull_meV_per_atom": 0, "band_gap_eV": 2.02, "gap_is_direct": false, "least_direct_gap_eV": 2.03, "density_g_per_cm3": 6.63, "volume_Å3_per_atom": 31.81, "magnetic_order": "antiferromagnetic", "kind_of_order_is_decided_in_this_method": true, "net_moment_μB_per_formula_unit": 0.0, "formation_energy_with_spin_orbit_eV_per_atom": -1.594, "band_gap_with_spin_orbit_eV": 1.96, "dimensions_of_bonding": 3, "is_polar": false, "nearest_neighbours_Å": {"Mn–Se": 2.49, "Cm–Se": 2.92, "Fr–Se": 3.69}, "neighbours": {"Fr": "8 Se (2 at 3.69, 4 at 3.79 and 2 at 3.96 Å)", "Mn": "4 Se (2 at 2.49 and 2 at 2.58 Å) [MnSe₄ tetrahedron, angles 107 to 120°]", "Cm": "6 Se (2 at 2.92 and 4 at 2.93 Å) [CmSe₆ octahedron]", "Se1": "2 Mn at 2.58 Å (111° apart), 2 Cm at 2.92 Å and 2 Fr at 3.69 Å", "Se2": "1 Mn at 2.49 Å, 2 Cm at 2.93 Å and 3 Fr (2 at 3.79 and 1 at 3.96 Å)"}, "shortest_distances_of_other_pairs_Å": {"Mn–Cm": 3.58}, "lowest_mixture_of_other_formulas": [{"formula": "Fr2Mn3Se4", "space_group": "Ibam", "share_of_atoms": 0.5, "formation_energy_eV_per_atom": -1.201, "structure_is_by_analogy": true}, {"formula": "Cm2Se3", "space_group": "Pnma", "share_of_atoms": 0.278, "formation_energy_eV_per_atom": -2.073, "structure_is_by_analogy": true}, {"formula": "FrCmSe2", "space_group": "P6_3/mmc", "share_of_atoms": 0.222, "formation_energy_eV_per_atom": -1.897, "structure_is_by_analogy": true}], "energy_above_that_mixture_meV_per_atom": -6}, "notes_on_the_results": {"notes": ["Through its 4 Se, Mn shares edges with 4 Cm, and corners with 2 Mn (Mn–Se–Mn 111°). Through its 6 Se, Cm shares edges with 4 Mn and 2 Cm, and corners with 2 Cm (Cm–Se–Cm 148°). That count leaves out Fr.", "The formation energy is relative to bcc Fr (a calculated form, as the solid has never been made), antiferromagnetic δ-Mn (lower in r²SCAN+rVV10 than its usual form), antiferromagnetic distorted double hcp Cm and trigonal Se.", "The relaxed crystal is itself among the listed phases, one built by analogy with a form of CsGdMnSe₃.", "In rougher runs, whose k-points may differ, another magnetic order lies only 0.7 meV per Mn or Cm atom above the one that is given, and has a gap in r²SCAN+rVV10 that is about 0.7 eV narrower.", "In its magnetic order, a distortion shifts atoms by up to 0.01 Å, which is averaged out in the structure that is given."]}, "run_times": {"relaxation_and_ground_state": ["r²SCAN+rVV10 single point, 9 runs (spin-polarised): from 77 s (12 atoms, 20 k-points, light settings) to 4.3 min (24 atoms, 10 k-points, light settings) on 4 vCPUs (Intel Xeon), summing to 23 min.", "r²SCAN+rVV10 single point, 8 runs (spin-polarised): from 43 s (24 atoms, 12 k-points, light settings) to 5.6 min (24 atoms, 72 k-points) on 16 vCPUs (Intel Xeon), summing to 13 min.", "r²SCAN+rVV10 relaxation, 3 runs (spin-polarised): from 2.4 min (12 atoms, 24 k-points, 5 steps) to 5.4 min (24 atoms, 12 k-points, 5 steps) on 16 vCPUs (Intel Xeon), summing to 12 min.", "r²SCAN+rVV10 single point with band energies, 4 runs (24 atoms, spin-polarised): from 2.5 min (8 k-points, bands at 16 k-points) to 12 min (72 k-points, bands at 61 k-points) on 16 vCPUs, summing to 25 min.", "r²SCAN+rVV10+SOC single point with band energies (24 atoms, 8 k-points, bands at 16 k-points): 23 min on 16 vCPUs (Intel Xeon).", "Together these used 21 vCPU-hours."]}}